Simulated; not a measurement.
{"material": "amorphous W₅₈Ta₃₇Y₅", "nominal_atomic_percent": {"Ta": 37.0, "W": 58.0, "Y": 5.0}, "how_its_cells_were_made": "The learned potential PET-MAD-S 1.6 cooled 6 melts of about 100 atoms (starting temperature 3000 to 3500 K) at 25 to 210 K/ps, with its pressure corrected to DFT's, to 45% of their starting temperature, and then to 300 K in a few ps. VASP, in r²SCAN at one k-point, without spin, then relaxed each glass's atoms and volume at 0 K. So fast a quench leaves more disorder than a real glass has, and the composition may really crystallise or unmix.", "cell": "Number 2 of 6. One cell's values scatter about the glass's.", "atoms_in_the_cell": {"Ta": 37, "W": 58, "Y": 5}, "structure": {"method": "A learned potential's quench, relaxed in r²SCAN by VASP.", "cubic_cell_side_angstrom": 12.177, "positions_angstrom": {"Ta": [[8.18, 6.61, 2.47], [2.05, 3.88, 4.65], [10.14, 10.17, 3.9], [4.51, 9.96, 7.12], [5.46, 11.6, 2.65], [6.32, 11.22, 9.91], [4.57, 11.79, 12.08], [6.08, 4.58, 0.87], [9.01, 3.84, 1.47], [11.42, 10.9, 1.4], [6.88, 10.3, 0.27], [8.18, 5.86, 8.8], [10.27, 5.79, 6.9], [0.91, 11.9, 9.56], [3.57, 11.48, 9.54], [5.0, 2.1, 10.57], [3.56, 7.51, 8.51], [6.42, 8.18, 8.07], [11.41, 10.03, 10.99], [10.4, 0.34, 9.44], [3.6, 1.46, 3.96], [2.02, 10.43, 11.94], [4.83, 9.08, 10.68], [0.15, 2.66, 9.98], [8.72, 1.32, 6.97], [5.72, 6.02, 10.3], [10.51, 4.89, 10.79], [0.16, 5.99, 4.94], [7.87, 11.88, 4.7], [1.71, 2.35, 2.03], [6.48, 1.93, 2.9], [0.56, 0.09, 3.24], [7.14, 9.11, 5.32], [8.1, 4.07, 6.34], [9.78, 3.23, 8.62], [3.57, 6.75, 1.52], [6.58, 3.26, 8.47]], "W": [[2.69, 11.79, 1.87], [7.78, 1.23, 9.77], [2.41, 1.73, 8.65], [1.6, 8.95, 9.97], [3.72, 2.83, 6.75], [2.77, 0.03, 6.82], [11.84, 1.06, 7.42], [10.85, 5.94, 2.11], [7.53, 6.53, 5.68], [9.29, 11.85, 11.88], [5.31, 0.85, 7.94], [5.65, 6.8, 3.28], [10.13, 7.63, 9.97], [2.98, 6.4, 4.09], [8.87, 10.32, 9.6], [11.62, 3.26, 3.3], [9.86, 2.26, 11.44], [4.83, 7.36, 5.91], [2.8, 4.27, 0.3], [11.35, 9.95, 8.37], [7.04, 1.24, 0.3], [6.31, 7.54, 0.56], [3.35, 7.0, 11.16], [11.57, 8.42, 6.05], [9.1, 8.33, 7.47], [0.25, 10.93, 5.67], [7.63, 8.25, 10.43], [12.11, 0.67, 11.99], [5.3, 12.05, 5.45], [2.43, 1.46, 11.45], [7.18, 10.99, 7.36], [10.87, 3.15, 5.88], [7.07, 4.38, 3.56], [1.66, 9.87, 7.63], [7.77, 3.73, 10.93], [10.35, 1.42, 1.83], [10.62, 0.63, 4.75], [2.76, 10.93, 4.65], [12.03, 3.62, 0.57], [4.4, 1.98, 1.21], [8.86, 2.34, 4.11], [4.31, 9.32, 1.29], [2.16, 8.22, 5.79], [1.18, 1.52, 5.42], [4.04, 4.19, 2.65], [8.51, 11.71, 2.17], [7.11, 9.37, 2.71], [9.81, 7.6, 4.38], [4.31, 9.01, 3.89], [2.72, 5.58, 6.68], [6.33, 2.2, 5.65], [9.73, 10.88, 6.58], [4.99, 4.56, 5.15], [0.81, 3.77, 7.33], [8.42, 6.13, 11.86], [9.67, 4.99, 4.23], [1.25, 5.29, 2.32], [5.46, 5.48, 7.57]], "Y": [[0.46, 6.71, 8.44], [0.46, 6.97, 12.03], [2.94, 4.46, 9.51], [9.53, 8.72, 0.85], [0.91, 8.68, 2.95]]}}, "density": {"method": "The volume that VASP's r²SCAN gave after the learned potential's quench.", "known_error": "Against 31 measured amorphous metals it was 3% high on average, and its root-mean-square error in a change was 9%.", "g_per_cm3": 16.4}, "resistivity": {"method": "Calculated by the Kubo–Greenwood formula, in r²SCAN without spin, by our plane-wave PAW DFT code, at 500 eV on a shifted 3×3×3 mesh. The formula's delta function is broadened to a half-width of 0.1 eV at 1/e of its height. The conductivity is averaged over the axes. The structure is VASP's relaxed one, with no thermal motion, so the temperature enters only by the Fermi function. Spin–orbit coupling, localisation beyond the cell, and a real sample's impurities, voids and surfaces are left out.", "known_error": "It narrowly missed our bar on 93 measured amorphous metals with under 40% of Mn, Fe and Co. It was about 10% low on average, and the root-mean-square error of the logarithm was 26% (32% among films), against 53% for one constant. By a split made afterwards, the 71 that are based on transition metals give 21% against 28%, with 83% of clearly different pairs in the right order, where our bar is 85%. All ten that measure over 300 µΩ cm came out at 0.4 to 0.7 of that. Only one of the 93 held nitrogen, and none was a boride or phosphide of an early transition metal.", "at_300_k_microohm_cm": 147.0, "at_other_broadenings_microohm_cm": {"0.05 eV": 146.0, "0.2 eV": 152.0, "0.4 eV": 147.0}, "notes_on_the_results": {"cautions": ["Among the checked alloys that were calculated at 100 to 200 µΩ cm, one constant did as well as this method (22%), so a small difference from another such alloy may not be real."]}}, "density_of_states": {"method": "Our sums over the same levels, in r²SCAN without spin, by our plane-wave PAW DFT code, each broadened by exp(−x²/s²) with s = 0.15 eV, and counting both spins.", "known_error": "It wasn't checked against measurements. A measured Sommerfeld coefficient is larger than the bare one, by the electrons' coupling to vibrations and spins.", "at_the_fermi_level_per_ev_and_atom": 0.74}, "run_times": ["r²SCAN ground state and Kubo–Greenwood sums in our DFT code (100 atoms): 377 s on 16 vCPUs (AMD EPYC)."]}